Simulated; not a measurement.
{"formula": "C5H8F4N2O", "space_group": "C2/c", "property": "effective masses", "method": {"name": "r²SCAN+rVV10 without spin–orbit coupling or phonons, as the bare bands' conductivity masses, averaged over each edge's carriers at 300 K", "program": "The DFT code and BoltzTraP2 26.3.1"}, "notes": ["A carrier's mass is the harmonic mean over directions.", "The distance to the next band is the least at one k-point, among the states within 0.1 eV of the edge.", "A density-of-states mass gives the effective density of states at 300 K, and can lie under the conductivity mass where a band isn't parabolic.", "Coordinates of k are in the reciprocal axes of the conventional cell.", "The remaining notes are on the crystal's structure and ground state.", "In a crystal of molecules, the gap in r²SCAN+rVV10 was typically 35 to 45% narrower than by G₀W₀ in our tests."], "structure": {"cell": {"a": 9.994, "b": 10.467, "c": 6.734, "beta": 106.48}, "sites": [["C", "4e", 0, 0.1902, 0.25], ["C", "8f", 0.0094, 0.2697, 0.0651], ["C", "8f", 0.1075, 0.081, 0.3132], ["H", "8f", 0.0332, 0.2095, 0.9469], ["H", "8f", 0.0876, 0.3219, 0.5025], ["H", "8f", 0.1607, 0.0755, 0.4787], ["H", "8f", 0.1832, 0.0752, 0.2241], ["O", "4e", 0, 0.9843, 0.25], ["N", "8f", 0.1136, 0.3709, 0.1316], ["F", "8f", 0.1197, 0.4283, 0.945], ["F", "8f", 0.2442, 0.3049, 0.1934]], "relaxed_in": "r²SCAN+rVV10", "starting_structure": "a measured one from the Crystallography Open Database"}, "values": {"electron_mass_mₑ": 3.4, "electron_masses_by_direction_mₑ": {"at 13° from the normal to the bc plane": 1.4, "at 13° from c": 9.7, "along b": 12}, "electron_density_of_states_mass_mₑ": 8.0, "effective_density_of_conduction_states_at_300_K_per_cm3": 5.7e+20, "conduction_bottom_at": "near k = (0.67, 0.04, 0.28)", "distance_to_the_next_conduction_band_eV": 0.25, "hole_mass_mₑ": 16, "hole_masses_by_direction_mₑ": {"at 4° from c": 15, "along b": 15, "at 4° from the normal to the bc plane": 18}, "hole_density_of_states_mass_mₑ": 10, "effective_density_of_valence_states_at_300_K_per_cm3": 8.1e+20, "valence_top_at": "zone-boundary point k = (0, 1, 0)", "distance_to_the_next_valence_band_eV": 0.0}, "ground_state": {"method": "r²SCAN+rVV10", "program": "dft", "energy_above_hull_meV_per_atom": 716, "magnetic_order": "none"}, "notes_on_the_results": {"notes": ["The remaining notes are on the crystal's structure and ground state.", "Its volume ends 7% smaller than in the measured structure from which it began. The calculation leaves out thermal and zero-point expansion."], "on_the_method": {"known_error": "We have no test on crystals of molecules or on bands as narrow as its electrons' and holes', whose masses depend strongly on the functional, and whose real carriers often hop as small polarons."}}, "run_times": {"this_property": ["r²SCAN+rVV10 single point with band energies, 6 runs (40 atoms, 36 k-points): from 7 s (bands at 1 k-point) to 22 s (bands at 299 k-points) on 16 vCPUs (AMD EPYC), summing to 91 s.", "BoltzTraP2, band interpolation and Boltzmann transport (40 atoms, 5 bands, 584 irreducible k-points): 4 s on 4 vCPUs (AMD EPYC).", "Together these used 25 vCPU-minutes."]}}